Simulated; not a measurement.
{"formula": "La3NiAlS7", "space_group": "P6_3", "property": "infrared spectrum", "method": {"name": "r²SCAN, from the harmonic vibrations at Γ and the Born charges, with those charges from Berry phases, and with the electronic permittivity in HSE06", "program": "dft", "known_error": "In our tests of r²SCAN on 200 measured infrared and Raman lines of 41 crystals, half of the frequencies were within 1.6% and nine in ten within 7%, soft ones worst, but no intensity was compared with a measurement; none of those tests was on a magnet."}, "notes": ["By symmetry, the optical modes are 12E2, seen in Raman spectra alone; 11A + 11E1, seen in both Raman and infrared spectra; and 12B, seen in neither.", "Only a few kinds of bond are examined in naming a mode's motion, so it may also stretch others.", "The lines are at their harmonic, transverse frequencies. Stability away from Γ wasn't calculated. Intensities are areas, averaged over directions and for a mole of the formula as it's written. A relative one has the largest as 100, and is null where symmetry forbids the line. Brackets give the direction of the field that is absorbed. Only the main shares of the kinetic energy are given.", "The remaining notes are on the crystal's structure and ground state.", "r²SCAN can choose the wrong magnetic order, or give one to a crystal that really has none."], "caution": "Some of these results are doubtful; see the notes after them.", "structure": {"cell": {"a": 10.134, "c": 6.13}, "sites": [["La", "6c", 0.1439, 0.3736, 0], ["Ni", "2a", 0, 0, 0.3053], ["Al", "2b", "1/3", "2/3", 0.4229], ["S", "2b", "1/3", "2/3", 0.7846], ["S", "6c", 0.0875, 0.2227, 0.5644], ["S", "6c", 0.0999, 0.579, 0.2793]], "relaxed_in": "r²SCAN", "starting_structure": "a calculated one from the Materials Project"}, "values": {"infrared_active_lines": 22, "strongest_line_cm-1": 261, "its_intensity_km_per_mol": 1011, "total_intensity_km_per_mol": 5895, "highest_polar_longitudinal_frequency_cm-1": 493, "lines": [{"frequency_cm-1": 52, "symmetry": "A (∥ c)", "relative_intensity": 0, "raman_active": true, "kinetic_energy": "La 83%"}, {"frequency_cm-1": 74, "symmetry": "E1 (⊥ c)", "relative_intensity": 2, "raman_active": true, "kinetic_energy": "La 89%"}, {"frequency_cm-1": 74, "symmetry": "E2", "relative_intensity": null, "raman_active": true, "kinetic_energy": "La 88%"}, {"frequency_cm-1": 78, "symmetry": "A (∥ c)", "relative_intensity": 6, "raman_active": true, "kinetic_energy": "Ni 54%, S 28%, La 17%"}, {"frequency_cm-1": 81, "symmetry": "B", "relative_intensity": null, "raman_active": false, "kinetic_energy": "La 90%"}, {"frequency_cm-1": 86, "symmetry": "E2", "relative_intensity": null, "raman_active": true, "kinetic_energy": "La 80%, S 15%"}, {"frequency_cm-1": 90, "symmetry": "B", "relative_intensity": null, "raman_active": false, "kinetic_energy": "La 79%"}, {"frequency_cm-1": 101, "symmetry": "E1 (⊥ c)", "relative_intensity": 6, "raman_active": true, "kinetic_energy": "La 65%, Ni 24%"}, {"frequency_cm-1": 110, "symmetry": "E2", "relative_intensity": null, "raman_active": true, "kinetic_energy": "La 82%"}, {"frequency_cm-1": 119, "symmetry": "E1 (⊥ c)", "relative_intensity": 5, "raman_active": true, "kinetic_energy": "S 40%, La 29%, Ni 26%"}, {"frequency_cm-1": 133, "symmetry": "E2", "relative_intensity": null, "raman_active": true, "kinetic_energy": "Ni 72%, S 20%"}, {"frequency_cm-1": 135, "symmetry": "B", "relative_intensity": null, "raman_active": false, "kinetic_energy": "La 87%"}, {"frequency_cm-1": 144, "symmetry": "E1 (⊥ c)", "relative_intensity": 76, "raman_active": true, "kinetic_energy": "S 50%, La 32%, Al 17%"}, {"frequency_cm-1": 147, "symmetry": "E2", "relative_intensity": null, "raman_active": true, "kinetic_energy": "S 54%, Al 25%"}, {"frequency_cm-1": 154, "symmetry": "A (∥ c)", "relative_intensity": 52, "raman_active": true, "kinetic_energy": "S 60%, La 31%"}, {"frequency_cm-1": 157, "symmetry": "B", "relative_intensity": null, "raman_active": false, "kinetic_energy": "Ni 66%, S 23%"}, {"frequency_cm-1": 160, "symmetry": "A (∥ c)", "relative_intensity": 36, "raman_active": true, "kinetic_energy": "S 55%, Ni 30%"}, {"frequency_cm-1": 170, "symmetry": "E1 (⊥ c)", "relative_intensity": 17, "raman_active": true, "kinetic_energy": "S 85%"}, {"frequency_cm-1": 173, "symmetry": "A (∥ c)", "relative_intensity": 23, "raman_active": true, "kinetic_energy": "La 73%, S 20%"}, {"frequency_cm-1": 174, "symmetry": "E2", "relative_intensity": null, "raman_active": true, "kinetic_energy": "S 81%, Ni 16%"}, {"frequency_cm-1": 176, "symmetry": "B", "relative_intensity": null, "raman_active": false, "kinetic_energy": "S 93%"}, {"frequency_cm-1": 189, "symmetry": "E2", "relative_intensity": null, "raman_active": true, "kinetic_energy": "S 85%"}, {"frequency_cm-1": 193, "symmetry": "B", "relative_intensity": null, "raman_active": false, "kinetic_energy": "S 59%, La 20%, Al 16%"}, {"frequency_cm-1": 193, "symmetry": "A (∥ c)", "relative_intensity": 0, "raman_active": true, "kinetic_energy": "S 84%"}, {"frequency_cm-1": 198, "symmetry": "E1 (⊥ c)", "relative_intensity": 41, "raman_active": true, "kinetic_energy": "S 77%"}, {"frequency_cm-1": 206, "symmetry": "E1 (⊥ c)", "relative_intensity": 48, "raman_active": true, "kinetic_energy": "S 82%"}, {"frequency_cm-1": 214, "symmetry": "E2", "relative_intensity": null, "raman_active": true, "kinetic_energy": "S 97%"}, {"frequency_cm-1": 222, "symmetry": "E2", "relative_intensity": null, "raman_active": true, "kinetic_energy": "S 93%"}, {"frequency_cm-1": 224, "symmetry": "E1 (⊥ c)", "relative_intensity": 4, "raman_active": true, "kinetic_energy": "S 91%"}, {"frequency_cm-1": 227, "symmetry": "B", "relative_intensity": null, "raman_active": false, "kinetic_energy": "S 83%"}, {"frequency_cm-1": 229, "symmetry": "A (∥ c)", "relative_intensity": 0, "raman_active": true, "kinetic_energy": "S 92%"}, {"frequency_cm-1": 251, "symmetry": "E2", "relative_intensity": null, "raman_active": true, "kinetic_energy": "S 92%"}, {"frequency_cm-1": 255, "symmetry": "B", "relative_intensity": null, "raman_active": false, "kinetic_energy": "S 96%"}, {"frequency_cm-1": 257, "symmetry": "A (∥ c)", "relative_intensity": 4, "raman_active": true, "kinetic_energy": "S 88%"}, {"frequency_cm-1": 261, "symmetry": "B", "relative_intensity": null, "raman_active": false, "kinetic_energy": "S 95%"}, {"frequency_cm-1": 261, "symmetry": "E1 (⊥ c)", "relative_intensity": 100, "raman_active": true, "kinetic_energy": "S 90%"}, {"frequency_cm-1": 269, "symmetry": "A (∥ c)", "relative_intensity": 18, "raman_active": true, "kinetic_energy": "S 89%"}, {"frequency_cm-1": 281, "symmetry": "B", "relative_intensity": null, "raman_active": false, "kinetic_energy": "S 89%"}, {"frequency_cm-1": 288, "symmetry": "E2", "relative_intensity": null, "raman_active": true, "kinetic_energy": "S 97%"}, {"frequency_cm-1": 294, "symmetry": "E1 (⊥ c)", "relative_intensity": 6, "raman_active": true, "kinetic_energy": "S 94%"}, {"frequency_cm-1": 354, "symmetry": "A (∥ c)", "relative_intensity": 2, "raman_active": true, "kinetic_energy": "S 99%"}, {"frequency_cm-1": 355, "symmetry": "B", "relative_intensity": null, "raman_active": false, "kinetic_energy": "S 99%"}, {"frequency_cm-1": 426, "symmetry": "E1 (⊥ c)", "relative_intensity": 83, "raman_active": true, "kinetic_energy": "Al 59%, S 40%", "motion": "stretches Al–S"}, {"frequency_cm-1": 442, "symmetry": "E2", "relative_intensity": null, "raman_active": true, "kinetic_energy": "Al 59%, S 40%", "motion": "stretches Al–S"}, {"frequency_cm-1": 473, "symmetry": "A (∥ c)", "relative_intensity": 52, "raman_active": true, "kinetic_energy": "Al 61%, S 39%", "motion": "stretches Al–S"}, {"frequency_cm-1": 478, "symmetry": "B", "relative_intensity": null, "raman_active": false, "kinetic_energy": "Al 63%, S 37%", "motion": "stretches Al–S"}]}, "ground_state": {"method": "r²SCAN", "program": "dft", "energy_above_hull_meV_per_atom": 0, "magnetic_order": "antiferromagnetic"}, "notes_on_the_results": {"notes": ["The field's k-mesh was a little too coarse. So HSE06's response is corrected by half of the change that PBEsol+U shows from that mesh to a converged one, since HSE06's electronic permittivity changed by about that share in our tests. Uncorrected, the mean electronic permittivity is 6.05. In our tests HSE06's electronic permittivity was 5% below the measured one in MnO, and 7 to 25% below PBEsol+U's in four oxides.", "The second strongest line, at 426 cm⁻¹, is 83% as strong as the strongest, so a small error could make them change places.", "The Born charges, as means over directions and each element's atoms, are 4.28 for La, 1.48 for Ni, 2.57 for Al and −2.41 for S. A line's dipole needn't follow from the mean Born charges, since their principal values run from 3.32 to 5.52 for La, from 1.04 to 2.35 for Ni and from −3.10 to −1.84 for S.", "The remaining notes are on the crystal's structure and ground state.", "Without a U, the gap in r²SCAN of a compound with moments on an open d shell can be several times too narrow."]}, "run_times": {"this_property": ["r²SCAN finite-difference Γ-point phonons with their ground state (24 atoms, 45 k-points, spin-polarised): 27 min on 16 vCPUs (AMD EPYC).", "r²SCAN single point with Berry-phase polarisation, 25 runs (24 atoms, 45 k-points, spin-polarised): 1.9 to 4.2 min each on 16 vCPUs (AMD EPYC), summing to 79 min.", "HSE06 single point (24 atoms, 12 k-points, spin-polarised): 76 s on 16 vCPUs (AMD EPYC).", "HSE06 DFPT permittivity and Born charges with their ground state (24 atoms, 12 k-points, spin-polarised): 32 min on 32 vCPUs (AMD EPYC).", "PBEsol+U single point (24 atoms, 36 k-points, spin-polarised): 52 s on 4 vCPUs (AMD EPYC).", "PBEsol+U single point (24 atoms, 96 k-points, spin-polarised): 26 s on 16 vCPUs (AMD EPYC).", "PBEsol+U single point with band energies, 2 runs (24 atoms, 96 k-points, spin-polarised): 46 s (bands at 33 k-points) and 47 s (bands at 41 k-points) on 16 vCPUs (AMD EPYC).", "PBEsol+U DFPT permittivity and Born charges with their ground state, 2 runs (24 atoms, spin-polarised): 2.8 min (12 k-points) and 9.4 min (45 k-points, 96-point k-mesh for the field's response in a reduced basis) on 16 vCPUs (AMD EPYC).", "Together these used 50 vCPU-hours."]}}